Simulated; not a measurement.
{"formula": "Ni2ZnSn", "space_group": "Fm-3m", "property": "Bader charges", "method": {"name": "r²SCAN, with Bader's analysis of the density", "program": "our DFT code", "known_error": "In our tests on over 100 crystals, our DFT code's and VASP's mean charges of an element differed by 0.01 e in the median, and by about 0.3 e at most, in perchlorates, where our DFT code's match a calculation with all the electrons."}, "notes": ["A Bader charge is not an oxidation state: in a salt it's usually smaller, and in an alloy it also counts how the atoms share the space.", "Our own script averages the atoms' charges, and gives any maximum of the density on a bond between two like atoms of a non-metal or metalloid to those atoms.", "Electrons between the atoms, as in an electride, count as an atom's unless the density has a maximum there.", "The values leave out spin–orbit coupling."], "values": {"mean_charges_e": {"Ni": -0.31, "Zn": 0.3, "Sn": 0.33}, "mean_basin_volumes_Å3": {"Ni": 12.7, "Zn": 11.8, "Sn": 16.5}}, "structure": {"cell": {"a": 5.988}, "sites": [["Ni", "8c", 0.25, 0.25, 0.25], ["Zn", "4a", 0, 0, 0], ["Sn", "4b", 0.5, 0.5, 0.5]], "relaxed_in": "r²SCAN", "starting_structure": "a calculated one from the Alexandria database"}, "ground_state": {"method": "r²SCAN", "program": "our DFT code", "energy_above_hull_meV_per_atom": 74, "magnetic_order": "none"}, "run_times": {"this_property": ["Our DFT code, r²SCAN single point with Bader charges (4 atoms, 16×16×16 k-mesh): 14 s on 4 vCPUs (AMD EPYC)."]}}